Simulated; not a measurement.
{"film": "CoSi2", "face": "CoSi₂(110)", "precursor": "Co(Me-amd)2", "co_reactants": ["SiH4", "H2"], "abbreviations": {"HMe-amd": "N,N'-dimethylacetamidine, C4H10N2", "Me-amd": "N,N'-dimethylacetamidinate, C4H9N2"}, "about": "A calculated cycle of thermal atomic layer deposition (ALD), in growth on one face of the film itself, so it says nothing of nucleation on another material. Its values are calculated, and use a measurement only where they say so. The precursor and the process may never have been tried, and volatility wasn't calculated. * marks an adsorbed species, (g) a gas and (s) a solid. Formulas show which atoms are joined, and no multiple bonds.", "caveat": "In rev-vdW-DF2's tests of this slab with Cl, CO and an adatom, a finer k-mesh than the energies' moved an energy of adsorption by up to 0.03 eV (1.8%), a wider cell (where the site was the same) by 0.02 eV (1.3%), and more held layers by 0.03 eV (1.8%), where the percentages are of those energies' mean size.", "series": ["Thermal ALD on CoSi₂(110) with SiH4 and then H2, in which the metal's precursor changes", "Thermal ALD on CoSi₂(110) from Co(Me-amd)2, in which the co-reactant changes", "Thermal ALD from Co(Me-amd)2 and SiH4 and then H2, in which the film or its face changes"], "conditions": "Co(Me-amd)2 at 10 Pa for 2 s, then SiH4 at 100 Pa for 10 s, then H2 at 100 Pa for 10 s, each followed by 5 s in vacuum.", "method": {"slab": "The slab was cut from the crystal at rev-vdW-DF2's lattice (a = 5.349 Å), and is 7.6 Å thick, with its lowest 60% of atoms held and Co and Si outermost. In rev-vdW-DF2 its surface energy is 16% above that of the lowest face that was tried, (111), at chemical potentials midway between those of the film's equilibria with its two neighbouring solids.", "dft": "Plane-wave PAW DFT in our DFT code. Each adsorbed fragment and each step was calculated alone on a slab about 11 to 14 Å wide. Learned potentials proposed poses and paths, and rev-vdW-DF2 gave the structures and the adsorbates' harmonic vibrations. r²SCAN+rVV10, optB88-vdW and RPBE are single points on those. optB88-vdW is close kin to rev-vdW-DF2, so their agreement shows little. RPBE has no dispersion, and can leave a molecule unbound on those structures, which acts as a false barrier to its landing, so its kinetics means little for bulky precursors.", "network": "The steps were listed by rule: the loss of each ligand, the scissions of small fragments, chosen transfers of H and of ligands, and the ways to volatile products. A step outside that list may be faster. A metal complex or silane that any of our cycles doses is taken only in the pose in which it lands, even where a step makes it on the face. Some have a form that is lower by 0.2 to about 2 eV, so such a step can be far too slow. A larger ligand breaks down only by the one or two routes that a rough search with the learned potential PET-MAD found easiest, and takes H in one order. That choice matters: for one Ru precursor, adding other cycles' carbon fragments cut the growth 7 to 600 times, and the precursor's own deposition thousands of times.", "rates": "Harmonic transition-state theory, on the adsorbates' own modes less a saddle's lowest, with those under 50 cm⁻¹ raised to that, and ideal gases with their full entropy. There's no tunnelling, and equivalent paths count once. Diffusion and a molecule's landing in its adsorbed state are assumed to have no barrier. An atom joins or leaves a solid, with no barrier, as a bare adatom. On a flat face a lone one usually lies well above the solid, so the last ligand may leave more easily at a real step or island. A metal atom can also do so with one of the face's O, as at a kink, and in a further run with one halogen. Either can give etching, which may or may not be real. Where DFT's layers of a compound film's own elements, or of Al or Zn, gather into islands, atoms also pass straight between those and the solids, which can speed etching as well as growth, though a step's values are a lone adatom's. Other atoms first have to leave theirs.", "simulation": "Our own mean-field rate equations, with 15 sites a nm² and nothing fitted to measurements, ran from the clean face for up to 100 cycles. Residues can go on building up for thousands, so even a growth that isn't marked as still changing may later fall, or stop. By-products never return, one with a metal, Si or B but no C or H leaves no faster than its vapour pressure in that functional allows (where it isn't also a reactant, and the calculated solids and 100 Pa of O2 can make it up; RPBE's is often many powers of ten above the others', and can give false etching), and the face keeps its structure. In a cycle, residues stay on top and block the face, and a solid that their chemical potentials favour is only noted. The precursor was also run by itself, on the steps that all its cycles on this face share, and once more with its metal's carbides, nitrides, oxides and phosphides free to grow and one atomic layer of the film within reach. Any carbon of its own can also become graphite, with no barrier, in a third such run, and in no other. In those three its own O, and its N except on a nitride, are crowded as its other fragments are. No other solid has a surface of its own, so the model can miss the growth of an oxide that ends a real window. The cycles ended sooner only where they repeated exactly, or were very slow to integrate. Any others are marked as still changing if their deposit varied by over 5% plus 0.005 atoms a nm² in the last 30, unless they swing. A swing's mean can depend on the time steps. The metal and each calculated compound of the film's two elements can grow, with no barrier to nucleation or to mixing, though a bare metal atom reaches a compound only through its pure solid, and one atomic layer of the earlier film can react in each cycle, or in the whole of a reactant's run by itself. Many windows rest on that depth. Si or B that nothing takes up stays adsorbed, so its dose limits itself by assumption. Bare foreign adatoms that are under 1e-20 a site name no solid, unless the face also holds islands of them, or bare carbon chains.", "crowding": "A fragment's binding weakens as in DFT's layers of it, or of one with the same two or more atoms other than H, and steeply beyond the densest, which a small cell can make too sharp for a large ligand. Any other, and NH3, is raised by the layer's spreading pressure times its van der Waals footprint, and if it's volatile by at most its binding. Any attraction in DFT's layers is left out, unless single atoms gather into islands. A gas with a calculated vapour pressure counts as volatile above 1e-4 Pa, a sharp switch that can itself start or stop the growth. Only this cycle's own layers lend their curves, so another cycle on this face may crowd the same fragment differently. A molecule that may lie on top of the layer takes almost no room, so one that evaporates slowly can pile up past a layer. A metal complex's saddle is raised as its reactants are, and any other by the mean of its two sides. There are no hydrogen bonds between unlike species, so NH3 and H2O are hindered too much. In 5678 of our rev-vdW-DF2 calculations of a fragment or a saddle in a layer of another, made after this rule was chosen, the mean rise was 0.52 eV, and 0.80 eV by this rule, whose mean error was 0.50 eV (77% of the rises' mean size). 40% of those layers were of O, CO, Cl or F, and 75% on pure metals. A full layer can jam, since a step's products need their whole size in it, which can give a false lack of growth. Growth can be very sensitive to those sizes: making one residue 7% smaller cut one cycle's a hundredfold, and giving fragments that differ only in H their own sizes, in place of one, moved some onsets by over 200 K, in several functionals alike. The model also assumes that H crowds only H, that bare metal atoms crowd only each other, that a co-reactant's own O, N, halogen, Si, B, Al or Zn species crowd only each other (but for O beside a halide or oxide precursor), and that all the rest crowd each other. In DFT's layers those groups do crowd each other. The assumption stands in for a real layer's defects and for reactions on top of it, so the groups' amounts can add up to more than a real face holds. One further run has a single group. Where a layer was calculated in two cells, and its lone fragment binds more strongly in the wider one than in the narrower, that gain is left out, as is any smaller repulsion."}, "checks_against_measurements": ["This model missed our pass mark against published processes (70% of each outcome right, and temperatures within 50 K, better than guessing their median and 75% in order). So did an earlier version, whose cases guided its changes. It ran at its own doses, on flat faces, and is fitted to no case, but wasn't built blind to any. Growth counted, self-limited or not, at any temperature that the paper tried, unless one foreign solid stayed favoured. The figures are rev-vdW-DF2's. Its new cases are too few for a pass. Of 6 processes that grew the metal, it grew it in 3, but all of those are just old cases with one more dose. In 6 that grew an oxide or a nitride, it grew no metal, but nothing else either. For 7 precursors, its temperatures of decomposition were a mean 219 K from the published ones (42% of the absolute temperature; +162 K with its sign), or 120 K (23%; +40 K) if their carbon can become graphite, against 85 K for guessing their median. Many of the published ones are only upper bounds, and one is disputed. On the old cases, which are no test of the changes, it grew the metal in 19 of the 24 that did (RPBE in 4, and rev-vdW-DF2 in 2 if every adsorbate crowds every other), and wrongly in 3 of the 11 that didn't. It was off by 78 K (16%; +58 K) in 18 lowest reported temperatures of growth, against 47 K for guessing, and by 267 K (50%; +255 K) in 8 of decomposition, or 126 K (24%; +37 K) with graphite, against 86 K. Temperatures outside 50 to 650 °C count as those ends, and without graphite 9 of the 15 precursors didn't decompose below 650 °C. Most of the processes that grew the metal burn the ligands of Ru, Rh or Ir, and none confirms the model's growth from a chloride, or of a silicide or an aluminide.", "The model also missed our pass mark on published processes for Co, Cu, Ni, Pt, W and four nitrides, with no silicide or aluminide among them. They were listed beforehand, but the model was then changed after runs on closely related cycles, and a few weren't calculated. In rev-vdW-DF2 it grew the metal in 13 of 15 that did (7 if every adsorbate crowds every other, and 4 in RPBE), though two of those were only a Cu precursor's own decomposition. The count stayed at 13 until more of nitrogen's steps were added, which made it 14, but that came after these results had been seen, so the gain is no test. It grew the metal in just 2 of 12 more that had been set aside as poorer tests. It grew a conducting nitride in 2 of 10 that did, and only from 450 °C. Of 28 that gave an oxide, another nitride or nothing, it wrongly grew the conductor in 11 (4 with that crowding), and nothing in 14. With O₂ or O₃ as the only co-reactant, all 12 processes of Co, Cu, Ni and W really gave oxides, but it gave the metal in 7. It was off by a mean 122 K (23% of the absolute temperature; +89 K with its sign) in 11 lowest reported temperatures of growth, most of all on the nitrides, against 79 K for guessing their median. In 11 temperatures of decomposition, many only bounds and none on Cu or Ni, it was off by 264 K (51%; +264 K), or 135 K (26%; +84 K) with graphite, against 66 K. Those figures count as 650 °C the 2 that didn't grow below that, and the 7 that didn't decompose (1 with graphite).", "Against the tabulated enthalpies of 26 whole reactions of 12 precursors (halides, carbonyls and RuO₄), for each molecule of precursor, the mean absolute error was 1.57 eV (47% of the mean size) in rev-vdW-DF2, 1.59 (47%) in r²SCAN+rVV10, 1.94 (57%) in optB88-vdW and 1.76 (52%) in RPBE. Every one was too far uphill in every method, so the methods' spread doesn't show this error. VASP repeated three of them in all but RPBE, and was a further 0.05 to 0.36 eV uphill (2% to 13% of the error). In rev-vdW-DF2, 93 differences between them of over 0.3 eV (5.1 on average) were 15% off, and 95% had the right sign. So rev-vdW-DF2 missed our pass mark (0.5 eV and 15%). For 3 that burn two precursors' ligands, the mean absolute error was 5.53 eV (8.9% of the mean size) in rev-vdW-DF2, 4.46 (7.1%) in r²SCAN+rVV10, 5.67 (9.1%) in optB88-vdW and 4.88 (7.8%) in RPBE. So rev-vdW-DF2 missed our pass mark (the same).", "Against 15 barriers of small molecules on Ru, Rh, Ir and NiAl, derived from measurements (three are those of functionals that match molecular beams, one of them RPBE), the mean absolute error was 0.41 eV (46% of the mean size) in rev-vdW-DF2, 0.50 (55%) in r²SCAN+rVV10, 0.35 (39%) in optB88-vdW and 0.16 (18%) in RPBE. On average rev-vdW-DF2 put the 7 from the gas 0.56 eV (77%) too low, the 5 splittings on the surface 0.29 eV (31%) too low and the 3 recombinations 0.28 eV (22%) too high. In rev-vdW-DF2, 29 differences between them of over 0.2 eV (0.87 on average) were 58% off, and 86% had the right sign. So rev-vdW-DF2 missed our pass mark (0.2 eV and 25%, with differences under 50% off and 85% right in sign). RPBE met it. Trends between faces are barely tested. No measured case had a halogen, a precursor or a large ligand, or was on Mo or a silicide.", "Against 9 binding energies of H, O and small molecules on Ru, Rh and Ir, derived from measurements, the mean absolute error was 0.33 eV (29% of the mean size) in rev-vdW-DF2, 0.49 (43%) in r²SCAN+rVV10, 0.33 (29%) in optB88-vdW and 0.29 (25%) in RPBE. In rev-vdW-DF2, all of them were too strong. RPBE's error is mostly that of NH₃ and two alkanes, which it binds too weakly or not at all. In rev-vdW-DF2, 7 differences between them of over 0.2 eV (0.61 on average) were 25% off, and 100% had the right sign. So rev-vdW-DF2 missed our pass mark (0.2 eV and 25%, with differences under 50% off and 85% right in sign). Trends between faces are barely tested. No measured case had a halogen, a precursor or a large ligand, or was on Mo or a compound."], "this_network": {"fragments": 65, "steps": {"with a saddle": 96, "dropped, since a fragment of theirs falls apart by itself": 1}, "layers": 16}, "how_steps_are_given": "Each functional's list is the reaction energy and the barrier (electronic, in eV), and log10 of the rate constant per second at 200, 300 and 400 °C. All are for the bare face, and count from reactants that lie apart, so crowding changes them. A rate is the constant times each reactant's coverage, and a landing's is for one site at its dose's pressure. The bonds and the prefactor are rev-vdW-DF2's, and the prefactor goes with the electronic barrier at 300 °C. The lists of fastest steps rank only scissions, chosen transfers and desorption, and not additions or most other reverse steps, which may be faster.", "cycle": {"simulation": "rev-vdW-DF2's at 350 °C", "outcome": "self-limited growth", "its last cycle's balance for each Co atom, to two figures, without traces but with side reactions, which an endless supply of gas can make huge": "Co(Me-amd)2(g) + 2 SiH4(g) → CoSi2(s) + 0.22 CH3CHNCH3(g) + 0.88 C2H4(g) + 0.84 C2H2(g) + 3.7 HCN(g) + 7.5 H2(g) + 0.066 CH4(g)", "route": "One closed route along that cycle's net flows, for one unit of CoSi2. Others run beside it, so its net reaction needn't be the balance. On balance this route takes up no H2.", "net": {"reaction": "Co(Me-amd)2(g) + 2 SiH4(g) → CoSi2(s) + C2H4(g) + C2H2(g) + 4 HCN(g) + 8 H2(g)", "electronic energy, and free energy at 200, 300 and 400 °C with each gas at 1 bar, in eV": {"rev-vdW-DF2": [7.26, -1.05, -2.48, -3.93], "r²SCAN+rVV10": [8.4, 0.09, -1.34, -2.79], "optB88-vdW": [7.3, -1.01, -2.45, -3.9], "RPBE": [6.26, -2.05, -3.48, -4.93]}, "agreement": "The functionals agree on the sign at 300 °C, where they differ by up to 2.14 eV, or 88% of its mean size.", "by_other_methods": {"about": "Enthalpy at 298 K, partly from measurement. The gases and the solid's free atoms are in each method, in Gaussians, with rev-vdW-DF2's vibrations. The atoms condense by their elements' measured enthalpies of sublimation (CRC Handbook, 2000), and a compound forms from its elements in rev-vdW-DF2. It has no spin–orbit coupling, whose lowering of a heavy atom would put deposition further downhill. No rate or simulation uses it. Against the tabulated enthalpies of 12 reductions of gaseous halides and oxides by H₂, the mean absolute error was 0.46 eV (20% of the mean size) in ωB97M-V, 0.55 (23%) in ωB97M(2) and 0.35 (15%) in CCSD(T). So ωB97M-V missed our pass mark (0.5 eV and 15%). On the 26 reactions by which the slabs' methods were checked, the mean absolute error was 0.72 eV (21% of the mean size) in ωB97M-V, 0.85 (25%) in ωB97M(2) and 0.32 (9.4%) in CCSD(T). On the 3 that burn ligands, the mean absolute error was 1.68 eV (2.7% of the mean size) in ωB97M-V, 1.68 (2.7%) in ωB97M(2) and 0.32 (2.1%) in CCSD(T) (on the 1 that gave a value). No scored case had Rh or Ir. The double hybrid ωB97M(2) can break down on Ni and Co complexes: it gives 4.0 eV for Ni(CO)4 → Ni + 4 CO, over twice CCSD(T)'s 1.9. No scored case had Co.", "enthalpy_at_25_°C_eV": {"ωB97M-V": 5.67, "ωB97M(2)": 5.46}}}, "doses": [{"dose": "Co(Me-amd)2", "sum": "Co(Me-amd)2(g) → Co* + C2H2(g) + 2 CHCN* + 2 HCN(g) + 6 H2(g)", "steps": [{"step": "Co(Me-amd)2(g) → Co(Me-amd)2*", "rev-vdW-DF2": [-3.51, 0.0, 3.7, 3.7, 3.7], "r²SCAN+rVV10": [-3.77, 0.0, 3.7, 3.7, 3.7], "optB88-vdW": [-3.5, 0.0, 3.7, 3.7, 3.7], "RPBE": [-0.51, 0.0, -3.4, -4.2, -4.7]}, {"step": "Co(Me-amd)2* → Co(Me-amd)* + Me-amd*", "note": "Its top is the highest of several saddles.", "rev-vdW-DF2": [-2.48, 0.5, 7.1, 8.0, 8.7], "r²SCAN+rVV10": [-2.49, 0.63, 5.7, 6.9, 7.7], "optB88-vdW": [-2.38, 0.57, 6.4, 7.4, 8.2], "RPBE": [-3.14, 0.63, 5.7, 6.8, 7.7], "bonds_at_the_saddle": "Co–N 1.96 Å", "log10_prefactor": 12.4}, {"step": "Co(Me-amd)* → Co* + Me-amd*", "rev-vdW-DF2": [-0.48, 0.48, 7.7, 8.6, 9.2], "r²SCAN+rVV10": [-0.48, 0.48, 7.8, 8.6, 9.2], "optB88-vdW": [-0.5, 0.49, 7.7, 8.6, 9.2], "RPBE": [-0.55, 0.59, 6.6, 7.7, 8.4], "bonds_at_the_saddle": "Co–N 2.36 Å", "log10_prefactor": 12.8}, {"step": "Me-amd* → CH3CNCH3* + CH3N*", "times": "2", "rev-vdW-DF2": [-0.64, 0.71, 5.5, 6.7, 7.5], "r²SCAN+rVV10": [-0.71, 0.72, 5.4, 6.6, 7.4], "optB88-vdW": [-0.73, 0.75, 5.1, 6.4, 7.3], "RPBE": [-0.65, 1.02, 2.2, 4.0, 5.2], "bonds_at_the_saddle": "C–N 1.80 Å", "log10_prefactor": 12.9}, {"step": "CH3CNCH3* → CH3CNCH2* + H*", "times": "2", "rev-vdW-DF2": [0.4, 1.13, 1.8, 3.7, 5.0], "r²SCAN+rVV10": [0.26, 1.1, 2.1, 3.9, 5.2], "optB88-vdW": [0.48, 1.23, 0.7, 2.8, 4.2], "RPBE": [0.57, 1.31, -0.2, 2.0, 3.6], "bonds_at_the_saddle": "C–H 1.58 Å", "log10_prefactor": 13.6}, {"step": "CH3CNCH2* → CH3CNCH* + H*", "times": "2", "rev-vdW-DF2": [0.36, 0.89, 5.0, 6.4, 7.5], "r²SCAN+rVV10": [0.16, 0.89, 5.0, 6.5, 7.5], "optB88-vdW": [0.43, 1.0, 3.9, 5.5, 6.6], "RPBE": [0.4, 1.08, 3.0, 4.8, 6.1], "bonds_at_the_saddle": "C–H 1.71 Å", "log10_prefactor": 14.3}, {"step": "CH3CNCH* → CH2CNCH* + H*", "times": "2", "rev-vdW-DF2": [0.28, 0.63, 7.3, 8.2, 8.9], "r²SCAN+rVV10": [0.24, 0.66, 7.0, 8.0, 8.7], "optB88-vdW": [0.33, 0.74, 6.1, 7.3, 8.1], "RPBE": [0.56, 0.92, 4.2, 5.7, 6.7], "bonds_at_the_saddle": "C–H 1.58 Å", "log10_prefactor": 13.8}, {"step": "CH2CNCH* → CH2CN* + CH*", "times": "2", "rev-vdW-DF2": [-0.04, 1.17, 1.3, 3.4, 4.9], "r²SCAN+rVV10": [-0.05, 1.26, 0.4, 2.6, 4.2], "optB88-vdW": [-0.16, 1.05, 2.5, 4.4, 5.8], "RPBE": [-0.16, 1.05, 2.5, 4.4, 5.8], "bonds_at_the_saddle": "C–N 2.25 Å", "log10_prefactor": 13.7}, {"step": "CH2CN* → CHCN* + H*", "times": "2", "rev-vdW-DF2": [0.22, 0.67, 7.5, 8.5, 9.2], "r²SCAN+rVV10": [-0.17, 0.48, 9.5, 10.2, 10.7], "optB88-vdW": [0.36, 0.86, 5.5, 6.8, 7.8], "RPBE": [0.29, 0.81, 6.0, 7.3, 8.2], "bonds_at_the_saddle": "C–H 1.75 Å", "log10_prefactor": 14.4}, {"step": "CH3N* → CH2N* + H*", "times": "2", "rev-vdW-DF2": [0.74, 1.23, 0.5, 2.5, 3.9], "r²SCAN+rVV10": [0.7, 1.28, -0.1, 2.0, 3.5], "optB88-vdW": [0.77, 1.26, 0.1, 2.2, 3.6], "RPBE": [0.79, 1.41, -1.4, 0.9, 2.5], "bonds_at_the_saddle": "C–H 1.68 Å", "log10_prefactor": 13.3}, {"step": "CH2N* → HCN* + H*", "times": "2", "rev-vdW-DF2": [0.41, 1.13, 2.2, 4.1, 5.4], "r²SCAN+rVV10": [0.16, 1.13, 2.2, 4.1, 5.4], "optB88-vdW": [0.5, 1.18, 1.7, 3.6, 5.0], "RPBE": [0.56, 1.18, 1.7, 3.7, 5.0], "bonds_at_the_saddle": "C–H 1.62 Å", "log10_prefactor": 14.1}, {"step": "HCN* → HCN(g)", "times": "2", "rev-vdW-DF2": [1.46, 1.46, 2.2, 4.8, 6.6], "r²SCAN+rVV10": [1.75, 1.75, -0.9, 2.2, 4.4], "optB88-vdW": [1.39, 1.39, 3.0, 5.4, 7.1], "RPBE": [0.78, 0.78, 9.4, 10.7, 11.7], "log10_prefactor": 17.6}, {"step": "CH* + H* → CH2*", "rev-vdW-DF2": [-0.41, 0.88, 4.1, 5.7, 6.9], "r²SCAN+rVV10": [-0.22, 1.2, 0.8, 3.0, 4.6], "optB88-vdW": [-0.49, 0.8, 5.0, 6.5, 7.5], "RPBE": [-0.45, 0.85, 4.4, 6.0, 7.1], "bonds_at_the_saddle": "C–H 1.68 Å", "log10_prefactor": 13.5}, {"step": "CH2* + CH* → CH2CH*", "rev-vdW-DF2": [0.04, 1.2, 0.1, 2.3, 3.9], "r²SCAN+rVV10": [0.27, 1.44, -2.5, 0.2, 2.1], "optB88-vdW": [0.04, 1.18, 0.2, 2.5, 4.0], "RPBE": [0.04, 1.23, -0.3, 2.0, 3.6], "bonds_at_the_saddle": "C–C 2.06 Å", "log10_prefactor": 12.9}, {"step": "CH2CH* → C2H2* + H*", "rev-vdW-DF2": [0.11, 0.73, 6.2, 7.4, 8.2], "r²SCAN+rVV10": [-0.11, 0.63, 7.3, 8.2, 8.9], "optB88-vdW": [0.18, 0.81, 5.3, 6.6, 7.5], "RPBE": [0.22, 0.8, 5.4, 6.7, 7.6], "bonds_at_the_saddle": "C–H 1.45 Å", "log10_prefactor": 13.8}, {"step": "C2H2* → C2H2(g)", "rev-vdW-DF2": [2.65, 2.65, -10.1, -5.3, -2.0], "r²SCAN+rVV10": [3.03, 3.03, -14.1, -8.6, -4.8], "optB88-vdW": [2.56, 2.56, -9.1, -4.5, -1.3], "RPBE": [2.01, 2.01, -3.2, 0.3, 2.8], "log10_prefactor": 18.0}, {"step": "2 H* → H2*", "times": "6", "rev-vdW-DF2": [0.13, 0.34, 10.7, 11.4, 11.8], "r²SCAN+rVV10": [0.29, 0.49, 9.2, 10.1, 10.7], "optB88-vdW": [0.09, 0.34, 10.7, 11.4, 11.8], "RPBE": [0.07, 0.31, 11.1, 11.7, 12.1], "bonds_at_the_saddle": "H–H 1.38 Å", "log10_prefactor": 14.4}, {"step": "H2* → H2(g)", "times": "6", "rev-vdW-DF2": [0.39, 0.39, 11.3, 11.8, 12.2], "r²SCAN+rVV10": [0.52, 0.52, 9.9, 10.7, 11.2], "optB88-vdW": [0.36, 0.36, 11.6, 12.1, 12.4], "RPBE": [0.22, 0.22, 13.0, 13.1, 13.1], "log10_prefactor": 15.3}]}, {"dose": "SiH4", "sum": "Co* + 2 SiH4(g) → CoSi2(s) + 4 H2(g)", "steps": [{"step": "SiH4(g) → SiH3* + H*", "times": "2", "note": "No minimum was found for SiH4*, whose pieces stand for it.", "rev-vdW-DF2": [-1.28, 0.0, 5.2, 5.1, 5.1], "r²SCAN+rVV10": [-1.64, 0.0, 5.2, 5.1, 5.1], "optB88-vdW": [-1.17, 0.0, 5.2, 5.1, 5.1], "RPBE": [-0.72, 0.0, 5.2, 5.1, 5.1]}, {"step": "SiH3* → SiH2* + H*", "times": "2", "rev-vdW-DF2": [0.03, 0.17, 11.9, 12.2, 12.4], "r²SCAN+rVV10": [-0.13, 0.16, 12.1, 12.3, 12.5], "optB88-vdW": [0.15, 0.2, 11.6, 11.9, 12.2], "RPBE": [0.06, 0.19, 11.7, 12.0, 12.3], "bonds_at_the_saddle": "Si–H 2.33 Å", "log10_prefactor": 13.7}, {"step": "SiH2* → SiH* + H*", "times": "2", "rev-vdW-DF2": [-0.36, 0.02, 12.9, 12.9, 12.9], "r²SCAN+rVV10": [-0.53, 0.0, 13.0, 13.1, 13.1], "optB88-vdW": [-0.28, 0.09, 12.2, 12.3, 12.4], "RPBE": [-0.4, 0.0, 13.0, 13.1, 13.1], "bonds_at_the_saddle": "Si–H 2.02 Å", "log10_prefactor": 13.1}, {"step": "SiH* → Si* + H*", "times": "2", "rev-vdW-DF2": [0.36, 0.63, 7.0, 8.1, 8.9], "r²SCAN+rVV10": [0.41, 0.77, 5.5, 6.9, 7.9], "optB88-vdW": [0.27, 0.56, 7.8, 8.8, 9.5], "RPBE": [0.41, 0.68, 6.4, 7.7, 8.5], "bonds_at_the_saddle": "Si–H 2.20 Å", "log10_prefactor": 13.7}, {"step": "2 H* → H2*", "times": "4", "values": "as above"}, {"step": "H2* → H2(g)", "times": "4", "values": "as above"}, {"step": "Co* → Co(s)", "reaction_energy_eV": {"rev-vdW-DF2": 1.18, "r²SCAN+rVV10": 1.08, "optB88-vdW": 1.07, "RPBE": 1.26}}, {"step": "1/2 Co(s) + Si* → 1/2 CoSi2(s)", "times": "2", "reaction_energy_eV": {"rev-vdW-DF2": -0.68, "r²SCAN+rVV10": -0.55, "optB88-vdW": -0.61, "RPBE": -0.56}}]}, {"dose": "H2", "sum": "2 CHCN* + 2 H2(g) → C2H4(g) + 2 HCN(g)", "steps": [{"step": "CHCN* → CN* + CH*", "times": "2", "rev-vdW-DF2": [0.31, 1.22, 0.4, 2.6, 4.1], "r²SCAN+rVV10": [0.13, 1.36, -1.1, 1.3, 3.1], "optB88-vdW": [0.3, 1.19, 0.7, 2.8, 4.3], "RPBE": [0.24, 1.2, 0.6, 2.7, 4.3], "bonds_at_the_saddle": "C–C 2.38 Å", "log10_prefactor": 13.3}, {"step": "H2(g) → H2*", "times": "2", "rev-vdW-DF2": [-0.39, 0.0, 5.8, 5.7, 5.7], "r²SCAN+rVV10": [-0.52, 0.0, 5.8, 5.7, 5.7], "optB88-vdW": [-0.36, 0.0, 5.8, 5.7, 5.7], "RPBE": [-0.22, 0.0, 5.7, 5.5, 5.3]}, {"step": "H2* → 2 H*", "times": "2", "rev-vdW-DF2": [-0.13, 0.21, 12.0, 12.3, 12.5], "r²SCAN+rVV10": [-0.29, 0.2, 12.2, 12.5, 12.7], "optB88-vdW": [-0.09, 0.25, 11.7, 12.0, 12.3], "RPBE": [-0.07, 0.24, 11.8, 12.1, 12.3], "bonds_at_the_saddle": "H–H 1.38 Å", "log10_prefactor": 14.2}, {"step": "CN* + H* → HCN*", "times": "2", "rev-vdW-DF2": [-0.37, 0.52, 7.4, 8.3, 9.0], "r²SCAN+rVV10": [-0.22, 0.87, 3.7, 5.3, 6.4], "optB88-vdW": [-0.38, 0.52, 7.4, 8.3, 9.0], "RPBE": [-0.41, 0.55, 7.1, 8.1, 8.8], "bonds_at_the_saddle": "C–H 1.75 Å", "log10_prefactor": 12.9}, {"step": "HCN* → HCN(g)", "times": "2", "values": "as above"}, {"step": "CH* + H* → CH2*", "values": "as above"}, {"step": "CH2* + CH* → CH2CH*", "values": "as above"}, {"step": "CH2CH* + H* → C2H4*", "rev-vdW-DF2": [-0.28, 0.79, 4.6, 6.1, 7.1], "r²SCAN+rVV10": [-0.17, 0.72, 5.4, 6.7, 7.6], "optB88-vdW": [-0.41, 0.9, 3.5, 5.1, 6.3], "RPBE": [-0.44, 0.85, 4.0, 5.5, 6.6], "bonds_at_the_saddle": "C–H 1.46 Å", "log10_prefactor": 13.0}, {"step": "C2H4* → C2H4(g)", "rev-vdW-DF2": [1.42, 1.42, 2.6, 5.1, 6.8], "r²SCAN+rVV10": [1.61, 1.61, 0.6, 3.5, 5.4], "optB88-vdW": [1.48, 1.48, 1.9, 4.5, 6.3], "RPBE": [0.85, 0.85, 8.7, 10.1, 11.1], "log10_prefactor": 17.6}]}]}, "competing_reactions": {"fastest_steps_of_each_reactant_and_ligand": {"Co(Me-amd)2*": [{"step": "Co(Me-amd)2* → Co(Me-amd)* + Me-amd*", "values": "as above"}, {"step": "Co(Me-amd)2* → Co(CH3NC(CH3)NCH2)(Me-amd)* + H*", "rev-vdW-DF2": [-0.41, 0.98, 3.7, 5.3, 6.5], "r²SCAN+rVV10": [-0.5, 0.92, 4.4, 5.9, 7.0], "optB88-vdW": [-0.39, 1.15, 1.9, 3.9, 5.3], "RPBE": [-0.8, 1.04, 3.1, 4.8, 6.1], "bonds_at_the_saddle": "C–H 1.47 Å", "log10_prefactor": 14.0}, {"step": "Co(Me-amd)2* + H* → Co(Me-amd)* + HMe-amd*", "note": "Its top is the highest of several saddles.", "rev-vdW-DF2": [-2.24, 1.08, 2.1, 4.1, 5.5], "r²SCAN+rVV10": [-2.14, 1.28, 0.0, 2.3, 4.0], "optB88-vdW": [-2.19, 1.12, 1.7, 3.7, 5.2], "RPBE": [-2.82, 1.01, 2.8, 4.7, 6.0], "bonds_at_the_saddle": "Co–N 1.92 Å, N–H 1.41 Å", "log10_prefactor": 13.6}, {"step": "Co(Me-amd)2* → Co(Me-amd)2(g)", "rev-vdW-DF2": [3.51, 3.51, -11.8, -5.4, -1.0], "r²SCAN+rVV10": [3.77, 3.77, -14.6, -7.7, -2.9], "optB88-vdW": [3.5, 3.5, -11.7, -5.3, -0.9], "RPBE": [0.51, 0.51, 13.0, 13.1, 13.1], "log10_prefactor": 25.5}], "H2*": [{"step": "H2* → 2 H*", "values": "as above"}, {"step": "H2* → H2(g)", "values": "as above"}], "Me-amd*": [{"step": "Me-amd* → CH3CNCH3* + CH3N*", "values": "as above"}, {"step": "Me-amd* → CH3NC(CH3)NCH2* + H*", "rev-vdW-DF2": [-0.16, 0.96, 3.7, 5.2, 6.3], "r²SCAN+rVV10": [-0.31, 0.91, 4.3, 5.7, 6.7], "optB88-vdW": [-0.14, 1.04, 2.9, 4.6, 5.7], "RPBE": [-0.05, 1.08, 2.5, 4.2, 5.4], "bonds_at_the_saddle": "C–H 1.56 Å", "log10_prefactor": 13.7}]}, "the_precursor_alone": {"about": "One dose and purge of the precursor on the clean face at 400 °C, in rev-vdW-DF2's simulation.", "gases_given_off_less_taken_up_per_nm2": {"H2(g)": 21, "HCN(g)": 10, "C2H2(g)": 4.0, "Co(Me-amd)2(g)": -3.6, "CH3CHNCH3(g)": 0.11}, "left_on_each_nm2": {"Si*": 5.1, "CHCN*": 4.1, "Co*": 4.0, "C2*": 1.1, "N*": 0.065}, "one_of_its_routes": "Co(Me-amd)2(g) → Co* + C2H2(g) + 2 CHCN* + 2 HCN(g) + 6 H2(g)", "steps": [{"step": "Co(Me-amd)2(g) → Co(Me-amd)2*", "values": "as above"}, {"step": "Co(Me-amd)2* → Co(Me-amd)* + Me-amd*", "values": "as above"}, {"step": "Co(Me-amd)* → Co(CH3NC(CH3)NCH2)* + H*", "rev-vdW-DF2": [0.05, 0.8, 5.6, 6.9, 7.8], "r²SCAN+rVV10": [-0.08, 0.77, 6.0, 7.2, 8.0], "optB88-vdW": [0.08, 0.88, 4.8, 6.2, 7.2], "RPBE": [0.21, 0.88, 4.9, 6.3, 7.2], "bonds_at_the_saddle": "C–H 1.61 Å", "log10_prefactor": 14.0}, {"step": "Co(CH3NC(CH3)NCH2)* → Co* + CH3NC(CH3)NCH2*", "rev-vdW-DF2": [-0.69, 0.28, 10.5, 11.0, 11.3], "r²SCAN+rVV10": [-0.72, 0.27, 10.6, 11.0, 11.4], "optB88-vdW": [-0.71, 0.34, 9.9, 10.5, 10.9], "RPBE": [-0.81, 0.23, 11.0, 11.4, 11.7], "bonds_at_the_saddle": "Co–C 2.19 Å", "log10_prefactor": 13.4}, {"step": "CH3NC(CH3)NCH2* → CH3NC(CH3)NCH* + H*", "rev-vdW-DF2": [0.51, 0.9, 5.1, 6.5, 7.5], "r²SCAN+rVV10": [0.47, 0.87, 5.4, 6.8, 7.7], "optB88-vdW": [0.52, 0.99, 4.2, 5.7, 6.9], "RPBE": [0.68, 1.03, 3.7, 5.4, 6.6], "bonds_at_the_saddle": "C–H 1.69 Å", "log10_prefactor": 14.4}, {"step": "Me-amd* → CH3CNCH3* + CH3N*", "values": "as above"}, {"step": "CH3NC(CH3)NCH* → CH3CNCH* + CH3N*", "rev-vdW-DF2": [-0.24, 0.86, 4.4, 5.9, 6.9], "r²SCAN+rVV10": [-0.44, 0.81, 4.9, 6.3, 7.3], "optB88-vdW": [-0.2, 0.95, 3.5, 5.1, 6.3], "RPBE": [-0.31, 1.11, 1.7, 3.7, 5.0], "bonds_at_the_saddle": "C–N 2.01 Å", "log10_prefactor": 13.5}, {"step": "CH3CNCH3* → CH3CNCH2* + H*", "values": "as above"}, {"step": "CH3CNCH2* → CH3CNCH* + H*", "values": "as above"}, {"step": "CH3CNCH* → CH2CNCH* + H*", "times": "2", "values": "as above"}, {"step": "CH2CNCH* → CH2CN* + CH*", "times": "2", "values": "as above"}, {"step": "CH2CN* → CHCN* + H*", "times": "2", "values": "as above"}, {"step": "CH3N* → CH2N* + H*", "times": "2", "values": "as above"}, {"step": "CH2N* → HCN* + H*", "times": "2", "values": "as above"}, {"step": "HCN* → HCN(g)", "times": "2", "values": "as above"}, {"step": "2 CH* → C2H2*", "rev-vdW-DF2": [-0.26, 1.56, -3.1, -0.2, 1.8], "r²SCAN+rVV10": [-0.06, 1.95, -7.2, -3.6, -1.1], "optB88-vdW": [-0.27, 1.45, -2.0, 0.7, 2.6], "RPBE": [-0.19, 1.65, -4.1, -1.0, 1.1], "bonds_at_the_saddle": "C–C 2.54 Å", "log10_prefactor": 13.5}, {"step": "C2H2* → C2H2(g)", "values": "as above"}, {"step": "2 H* → H2*", "times": "6", "values": "as above"}, {"step": "H2* → H2(g)", "times": "6", "values": "as above"}]}, "by_thermodynamics": {"about": "Each reactant's most favourable overall reaction by itself or with the film, whatever its rate, among the calculated solids and this network's gases, by rev-vdW-DF2's free energy at 300 °C.", "Co(Me-amd)2": {"reaction": "12 CoSi2(s) + Co(Me-amd)2(g) → Si3N4(s) + 13 CoSi(s) + 8 SiC(s) + 9 H2(g)", "electronic energy, and free energy at 200, 300 and 400 °C with each gas at 1 bar, in eV": {"rev-vdW-DF2": [-10.96, -15.92, -16.57, -17.21], "r²SCAN+rVV10": [-11.09, -16.06, -16.7, -17.34], "optB88-vdW": [-11.5, -16.46, -17.11, -17.75], "RPBE": [-7.06, -12.03, -12.67, -13.31]}, "agreement": "The functionals agree on the sign at 300 °C, where they differ by up to 4.44 eV, or 28% of its mean size."}, "SiH4": {"reaction": "SiH4(g) → Si(s) + 2 H2(g)", "electronic energy, and free energy at 200, 300 and 400 °C with each gas at 1 bar, in eV": {"rev-vdW-DF2": [-0.24, -0.74, -0.84, -0.94], "r²SCAN+rVV10": [-0.18, -0.69, -0.78, -0.88], "optB88-vdW": [-0.2, -0.7, -0.8, -0.9], "RPBE": [0.0, -0.51, -0.6, -0.7]}, "agreement": "The functionals agree on the sign at 300 °C, where they differ by up to 0.24 eV, or 32% of its mean size."}, "H2": "none"}, "decomposition_in_the_gas": {"method": "Single points in Gaussian bases in our DFT code, on PBE0-D3(BJ) structures, for the single steps that a search with the learned potential OrbMol-v2 found likeliest. Saddles have transition-state theory's rates, and bonds that break without one a ceiling, from rejoining at every collision. The rates are for 10 Pa of the vapour in 100 Pa of N2, and are forward ones alone, so less is lost where the products rejoin. Surfaces, chains and routes of several steps aren't counted, and can be far faster. Against 5 measured rates of silanes' and aluminium alkyls' eliminations at high pressure, the rates were off by a mean factor of 18.1 in ωB97M-V, 19.8 in PBE0-D3(BJ) and 86.0 in r²SCAN-D4. As free-energy barriers, in ωB97M-V, 8 differences between them of over 0.2 eV (0.68 on average) were 29% off, and 100% had the right sign. So ωB97M-V missed our pass mark (tenfold, with differences under 50% off and 85% right in sign). No transition metal's rate was checked, nor the slowing at low pressure. These rates aren't in the simulation.", "Co(Me-amd)2": {"fastest_at_400_°C": "Co(Me-amd)2 → CoH(Me-amd) + CH3NC(CH3)NCH2", "log10 of a ceiling on the calculated channels' forward rate per second at 200, 300 and 400 °C": {"ωB97M-V": [-8.4, -3.3, 0.2], "PBE0-D3(BJ)": [-9.8, -4.4, -0.7], "r²SCAN-D4": [-8.3, -3.6, -0.1], "ωB97M(2)": [-9.2, -4.0, -0.3]}}, "SiH4": {"fastest_at_400_°C": "SiH4 → SiH2 + H2", "doubts": ["This molecule is one of the check's. At 837 °C and high pressure, ωB97M-V's rate for single molecules is 7.4 times too slow."], "log10 of the calculated channels' forward rate per second at 200, 300 and 400 °C": {"ωB97M-V": [-13.9, -9.4, -6.3], "PBE0-D3(BJ)": [-14.8, -10.2, -6.9], "r²SCAN-D4": [-15.2, -10.5, -7.2], "ωB97M(2)": [-14.9, -10.2, -7.0], "CCSD(T)": [-14.4, -9.8, -6.7]}}, "H2": {"fastest_at_400_°C": "H2 → 2 H", "log10 of a ceiling on the calculated channels' forward rate per second at 200, 300 and 400 °C": {"ωB97M-V": [-39.8, -31.6, -25.8], "PBE0-D3(BJ)": [-38.0, -30.1, -24.5], "r²SCAN-D4": [-39.4, -31.3, -25.6], "ωB97M(2)": [-39.8, -31.6, -25.8], "CCSD(T)": [-40.2, -31.9, -26.1]}}}}, "simulated_growth": {"about": "Simulated every 25 °C. Growth is the metal's atoms a nm² in the last cycle, and counts from 0.15. It's unlimited, as in chemical vapour deposition, if it's over 30 or if a dose of the precursor by itself still deposits over a quarter as much after 200 to 1,900 s of it, on the shared steps, which lack any traps or routes that this cycle's add. That deposit may then still be changing, by tenfold or more. What one reactant deposits otherwise is named at about that share, and etching is a net loss of the metal. Such rates assume an endless supply of gas. Self-limited growth needn't be saturated, since the cycle may clear the residues that stop a reactant by itself. A window is where growth is self-limited, the metal's share of the deposit is within 9 at.% of the film's, the precursor doesn't go on depositing with its residues, and no foreign solid is named. One is named only if it's favoured at the end of every dose (in unlimited growth, of the precursor's), among the elements and the incomplete set of compounds, nearly all binary, that were calculated. The face also has to hold over one atom a nm² of each of its foreign elements, even if only in whole ligands, so a solid may be favoured within a window too. Of several, the one that gains most for each of its atoms is named, though another may be more stable. Wherever growth passed those tests as self-limited, up to five cycles were also run with the precursor's dose 100 times as long, and likewise with that of any co-reactant with Al or Zn. The precursor's part of a deposit is its metal, and that co-reactant's is all the rest. Unless that part was then under 4.5 atoms a nm², or under 7.5 times the usual growth, whole runs followed with the dose 10 and 100 times as long, and one that swings gives its mean. A rise from one length to the next is steep if each usual dose's length adds over 0.15 atoms a nm², and over a quarter of the usual growth. Growth doesn't count as self-limited where that part passes 45 atoms a nm² (80 for the precursor on a metal, with a co-reactant of Si or B, or with one of Al or Zn where the precursor alone deposits under 0.15) with or after a steep rise, even if it then levels off. Where the hundredfold dose gave under 45, but over 13.5 and over 22.5 times the usual growth, a dose 1,000 times as long was run too, which counts only if its own rise is steep. All those runs start from the clean face, which a longer dose can poison sooner, so a rise can be missed. The amounts are given up to 400 °C, and not for the further runs. All four functionals put every checked deposition from a halide, a carbonyl or RuO4 too far uphill, by about half of its enthalpy's mean size, so a lack of growth, or etching, may be false even where they agree.", "doubt": "The precursor's carbon has no sink in the model's main runs, so any that stays shuts the face, and limits the growth by assumption. A lack of deposition by the precursor alone, or a window's upper end, is therefore no sign that it's stable. In the other limit, if its carbon can also become graphite with no barrier, which may be too easy, the precursor alone first goes on depositing at 350 °C in rev-vdW-DF2. Only bare C atoms and chains become graphite, so any other fragments can jam the face, and delay that by over 100 K. Each functional takes free Co(Me-amd)2 at its own lowest spin, with 1 unpaired electron in rev-vdW-DF2, but 3 in r²SCAN+rVV10. On the face they all began from rev-vdW-DF2's spin, so one that favours another may bind it too weakly, by up to several tenths of an eV.", "rev-vdW-DF2": {"outcomes": {"50 to 100 °C": "no growth of CoSi2, with solid Si3N4 favoured", "125 to 275 °C": "self-limited growth, with solid Si3N4 favoured", "300 to 650 °C": "self-limited growth"}, "°C": [100, 150, 200, 250, 300, 350, 400], "Co in a cycle": [0.041, 0.24, 0.39, 3.1, 3.7, 3.2, 3.2], "Si in a cycle": [0.082, 0.47, 0.79, 6.2, 7.3, 6.4, 6.5], "Co from the precursor alone, with no sink for its carbon": [0, 0, 0, 0, 0, 0.021, 0], "Co from the precursor alone, if its residues can form solids, and its carbon graphite, with no barrier": [0, 0, 0, 0, 0, 2.0, 3.4], "C left in broken ligands by its first dose": [22, 21, 23, 23, 23, 22, 10], "at_100_°C_where_the_cycles_give_no_growth": {"left_on_each_nm2": {"Si*": 15, "CH3N*": 7.1, "Co*": 0.88, "NH*": 0.054}, "most_limiting_step": "None was confirmed. Making Co* → Co(s) ten times faster both ways raises the growth a few cycles later from 0.041 to 0.08, the most of 18 tried that pile up no residue, but that gain fades. Over the last 20 of 200 more cycles the mean growth is 0.04 with that haste, and 0.04 without. No other step was followed so long."}}, "r²SCAN+rVV10": {"outcomes": {"50 to 250 °C": "no growth of CoSi2, with solid Si3N4 favoured", "275 to 375 °C": "self-limited growth, with solid Si3N4 favoured", "400 to 650 °C": "self-limited growth"}, "°C": [100, 150, 200, 250, 300, 350, 400], "Co in a cycle": [0, 0, 0.08, 0.11, 1.1, 1.9, 2.2], "Si in a cycle": [0.0093, 0.0057, 0.16, 0.22, 2.1, 3.8, 4.3], "Co from the precursor alone, with no sink for its carbon": [0, 0.0098, 0, 0, 0, 0, 0], "Co from the precursor alone, if its residues can form solids, and its carbon graphite, with no barrier": [0, 0.0098, 0, 0, 0, 0, 0.0099], "still_changing_in_the_last_cycle": "75, 125 and 175 °C", "earlier_cycles_that_did_grow_where_the_last_doesn't,_if_ten_or_more": {"100 °C": 10}, "C left in broken ligands by its first dose": [26, 24, 21, 24, 22, 20, 17], "at_250_°C_where_the_cycles_give_no_growth": {"left_on_each_nm2": {"Si*": 15, "CHCN*": 3.5, "NH*": 2.4, "N*": 0.18}, "most_limiting_step": "H* + N* → NH*, in the dose and purge of H2. Its barrier on the bare face is 0.95 eV. Made ten times faster both ways, it raises the growth a few cycles later from 0.11 to 0.38, the most of 37 tried that pile up no residue. Over the last 20 of 200 more cycles the mean growth is 0.42 with that haste, and 0.11 without."}}, "optB88-vdW": {"outcomes": {"50 to 125 °C": "no growth of CoSi2, with solid Si3N4 favoured", "150 to 250 °C": "self-limited growth, with solid Si3N4 favoured", "275 to 650 °C": "self-limited growth"}, "°C": [100, 150, 200, 250, 300, 350, 400], "Co in a cycle": [0.0099, 0.19, 0.42, 3.8, 3.7, 3.4, 5.4], "Si in a cycle": [0.02, 0.38, 0.84, 7.5, 7.4, 6.7, 11], "Co from the precursor alone, with no sink for its carbon": [0.0058, 0.022, 0, 0, 0, 0.015, 0], "Co from the precursor alone, if its residues can form solids, and its carbon graphite, with no barrier": [0.0058, 0.022, 0, 0, 0.0051, 3.0, 5.6], "still_changing_in_the_last_cycle": "50 °C", "C left in broken ligands by its first dose": [23, 22, 20, 22, 23, 18, 6.2], "at_125_°C_where_the_cycles_give_no_growth": {"left_on_each_nm2": {"Si*": 15, "CH3N*": 6.3, "CH2*": 0.4, "NH*": 0.064}, "most_limiting_step": "CH2N* → HCN* + H*, in the dose and purge of SiH4. Its barrier on the bare face is 1.18 eV. Made ten times faster both ways, it raises the growth a few cycles later from 0.1 to 0.29, the most of 13 tried that pile up no residue. Over the last 20 of 200 more cycles the mean growth is 0.22 with that haste, and 0.098 without."}}, "RPBE": {"outcomes": {"50 to 650 °C": "no growth of CoSi2"}, "°C": [100, 150, 200, 250, 300, 350, 400], "Co in a cycle": [0, 0, 0, 0, 0, 0, 0], "Si in a cycle": [0.006, 0, 0, 0, 0, 0, 0], "Co from the precursor alone, with no sink for its carbon": [0, 0, 0, 0, 0, 0, "etches all within reach"], "Co from the precursor alone, if its residues can form solids, and its carbon graphite, with no barrier": [0, 0, 0, 0, 0, 0, 0], "still_changing_in_the_last_cycle": "100 to 125 °C", "C left in broken ligands by its first dose": [0, 0, 0, 0, 0, 0, 0], "at_400_°C_where_the_cycles_give_no_growth": {"left_on_each_nm2": {"Si*": 15}}}, "rev-vdW-DF2, if every adsorbate crowds every other": {"50 °C": "no growth of CoSi2, with solid C favoured", "75 to 150 °C": "no growth of CoSi2, with solid Si3N4 favoured", "175 to 250 °C": "no growth of CoSi2", "275 °C": "self-limited growth, with solid Si3N4 favoured", "300 to 350 °C": "self-limited growth", "375 to 650 °C": "no growth of CoSi2"}}, "one_simulated_cycle": {"about": "Cycle 4 of rev-vdW-DF2's simulation at 350 °C, on each nm². Only the largest amounts are given.", "doses": [{"dose": "Co(Me-amd)2", "gases_given_off_less_taken_up": {"H2(g)": 17, "HCN(g)": 6.5, "Co(Me-amd)2(g)": -3.2, "C2H2(g)": 2.6, "CH3CHNCH3(g)": 0.59}, "left_after_its_purge": {"Si*": 14, "CHCN*": 5.4, "Co*": 2.6, "SiN(C(CH3)(NCH3))(CH3)*": 0.23, "C2*": 0.15}, "change_in_solids": {"CoSi2(s)": 0.58, "CoSi(s)": 0.034}}, {"dose": "SiH4", "gases_given_off_less_taken_up": {"H2(g)": 13, "SiH4(g)": -6.4, "HCN(g)": 0.94, "CH3CHNCH3(g)": 0.12, "CH3NC(CH3)NCH2(g)": 0.096, "C2H2(g)": 0.056}, "left_after_its_purge": {"Si*": 15, "CHCN*": 4.6, "C2*": 0.57, "N*": 0.074}, "change_in_solids": {"CoSi2(s)": 2.6, "CoSi(s)": -0.034}}, {"dose": "H2", "gases_given_off_less_taken_up": {"H2(g)": -6.0, "HCN(g)": 4.5, "C2H4(g)": 2.8, "CH4(g)": 0.21}, "left_after_its_purge": {"Si*": 15, "N*": 0.17}, "change_in_solids": {}}]}, "simulated_window_up_to_400_°C": {"rev-vdW-DF2": "300 to 400 °C", "r²SCAN+rVV10": "400 °C", "optB88-vdW": "275 to 400 °C", "RPBE": "none", "agreement": "The functionals disagree on whether there is one.", "rev-vdW-DF2, if every adsorbate crowds every other": "300 to 350 °C", "what the precursor's own deposition leaves of each window if its carbon can also become graphite with no barrier": {"rev-vdW-DF2": "300 to 325 °C", "r²SCAN+rVV10": "400 °C", "optB88-vdW": "275 to 300 °C"}, "caveat": "Within rev-vdW-DF2's window, a long dose of the precursor by itself favours solid C. It might go on decomposing on that solid, which the model can't show, so a real window may end far lower.", "solids_within_a_cycle": "At 350 °C rev-vdW-DF2 favours solid C after Co(Me-amd)2, by 1.11 eV an atom; and SiC after SiH4, by 1.06 eV an atom. The model keeps such atoms on top, for another dose to remove, so a real film may be less pure, or that solid.", "self-limited growth, without the window's other conditions": {"rev-vdW-DF2": "125 to 400 °C", "r²SCAN+rVV10": "275 to 400 °C", "optB88-vdW": "150 to 400 °C", "RPBE": "none"}}}